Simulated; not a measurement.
{"formula": "Ca2ScSbO6", "space_group": "P2_1/c", "property": "elastic stiffness", "method": {"name": "r²SCAN, from the stresses under strains of about 1% with the atoms relaxed, at 0 K", "program": "dft", "known_error": "In our tests of r²SCAN on semiconductors and insulators without moments, the bulk modulus was typically 6% from the measured one (167 crystals), and the shear modulus 4%, mostly too high (57)."}, "notes": ["The constants are the independent ones, in Voigt's notation, with x along a and y in the plane of a and b.", "The first three moduli are a polycrystal's, as Hill's means of Reuss's and Voigt's bounds, and they give the sound speeds and the Debye temperature. The hydrostatic bulk modulus is a single crystal's, in the limit of zero pressure. The minimum conductivity is Cahill's estimate of what vibrations alone would carry in the same solid fully disordered, at high temperature, and isn't the crystal's.", "An elastically stable crystal can still have unstable vibrations.", "The values leave out spin–orbit coupling.", "The remaining notes are on the crystal's structure and ground state.", "The gap in r²SCAN is typically 20 to 30% too narrow, by our tests."], "values": {"bulk_modulus_GPa": 163, "shear_modulus_GPa": 95.0, "young_modulus_GPa": 239, "poisson_ratio": 0.26, "elastically_stable": true, "elastic_constants_GPa": {"C11": 271, "C12": 118, "C13": 92.6, "C22": 297, "C23": 92.4, "C33": 297, "C44": 103, "C55": 88.0, "C66": 98.9, "C15": -0.6, "C25": 3.0, "C35": -5.4, "C46": 1.7}, "density_g_per_cm3": 4.68, "hydrostatic_bulk_modulus_GPa": 163, "bulk_modulus_bounds_GPa": [163, 163], "shear_modulus_bounds_GPa": [94.5, 95.5], "universal_anisotropy_index": 0.05, "bulk_over_shear_modulus": 1.72, "young_moduli_along_x_y_z_GPa": [213, 236, 254], "linear_compressibilities_along_x_y_z_per_TPa": [2.16, 1.85, 2.12], "longitudinal_sound_speed_km_per_s": 7.87, "transverse_sound_speed_km_per_s": 4.5, "mean_sound_speed_km_per_s": 5.01, "debye_temperature_K": 648, "minimum_lattice_thermal_conductivity_W_per_m_K": 1.8}, "structure": {"cell": {"a": 5.49, "b": 5.643, "c": 9.582, "beta": 124.96}, "sites": [["Ca", "4e", 0.2624, 0.05, 0.7497], ["Sc", "2a", 0, 0, 0], ["Sb", "2d", 0.5, 0, 0.5], ["O", "4e", 0.1615, 0.0329, 0.2574], ["O", "4e", 0.2583, 0.6974, 0.049], ["O", "4e", 0.3582, 0.211, 0.0519]], "relaxed_in": "r²SCAN", "starting_structure": "a calculated one from the Materials Project"}, "ground_state": {"method": "r²SCAN", "program": "dft", "energy_above_hull_meV_per_atom": 0, "magnetic_order": "none"}, "run_times": {"this_property": ["r²SCAN relaxation in a fixed cell for the elastic constants, 6 runs (20 atoms, 72 k-points): from 17 s (1 step) to 1.9 min (4 steps) on 4 vCPUs, summing to 4.9 min.", "r²SCAN relaxation in a fixed cell for the elastic constants, 3 runs (20 atoms, 72 k-points): from 9 s (3 steps) to 19 s (4 steps) on 16 vCPUs (Intel Xeon), summing to 45 s.", "Together these used 31 vCPU-minutes."]}}